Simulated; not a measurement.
{"formula": "YRh3H6", "space_group": "R32", "property": "Bader charges", "method": {"name": "r²SCAN, with Bader's analysis of the density", "program": "our DFT code", "known_error": "In our tests on over 100 crystals, our DFT code's and VASP's mean charges of an element differed by 0.01 e in the median, and by about 0.3 e at most, in perchlorates, where our DFT code's match a calculation with all the electrons."}, "notes": ["Sites are numbered by element in the order of the structure's list, and are given only where an element's atoms differ by 0.05 e or more.", "A Bader charge is not an oxidation state: in a salt it's usually smaller, and in an alloy it also counts how the atoms share the space.", "Our own script averages the atoms' charges, and gives any maximum of the density on a bond between two like atoms of a non-metal or metalloid to those atoms.", "Electrons between the atoms, as in an electride, count as an atom's unless the density has a maximum there."], "structure": {"cell": {"a": 4.925, "c": 12.097}, "sites": [["Y", "3a", 0, 0, 0], ["Rh", "3b", 0, 0, 0.5], ["Rh", "6c", 0, 0, 0.2486], ["H", "9d", 0.5216, 0, 0], ["H", "9e", 0.3738, 0, 0.5]], "relaxed_in": "r²SCAN", "starting_structure": "a calculated one from the Alexandria database"}, "values": {"mean_charges_e": {"Y": 1.89, "Rh": -0.12, "H": -0.25}, "charges_of_unlike_sites_e": {"Rh1": 0.07, "Rh2": -0.22}, "mean_basin_volumes_Å3": {"Y": 13.4, "Rh": 16.1, "H": 3.8}}, "ground_state": {"method": "r²SCAN", "program": "our DFT code", "energy_above_hull_meV_per_atom": 16, "magnetic_order": "none"}, "run_times": {"this_property": ["Our DFT code, r²SCAN single point with Bader charges (10 atoms, 1,024 k-points): 41 s on 4 vCPUs (Intel Xeon)."]}}